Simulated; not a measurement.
{"formula": "HfZr3S6", "space_group": "C2/m", "property": "plasma frequency and Fermi velocity", "method": {"name": "r²SCAN", "program": "The DFT code and BoltzTraP2 26.3.1", "known_error": "In our tests on 28 metals, its plasma frequencies missed the measured ones by 13% in the median and were mostly too high, most of all in the magnets Fe and FeSn, at 1.7 and 2.6 times the measured."}, "notes": ["BoltzTraP2 interpolated the bands from 831 irreducible k-points. The sums over the Fermi surface are at 300 K, without spin–orbit coupling. The plasma frequency is Drude's, unscreened. All electrons are taken to have one mean free path λ, which isn't calculated. Correlations that make electrons heavier are left out."], "structure": {"cell": {"a": 6.264, "b": 10.83, "c": 6.332, "beta": 109.03}, "sites": [["Hf", "2a", 0, 0, 0], ["Zr", "2d", 0, 0.5, 0.5], ["Zr", "4h", 0, 0.1769, 0.5], ["S", "4i", 0.247, 0, 0.7483], ["S", "8j", 0.2468, 0.167, 0.2363]], "relaxed_in": "r²SCAN", "starting_structure": "a calculated one, made by putting other elements into a structure from the Materials Project or the Crystallography Open Database and relaxing it with the learned potential PET-OMat"}, "values": {"plasma_frequency_eV": 3.85, "rms_fermi_velocity_1e5_m_per_s": 5.1, "resistivity_times_mean_free_path_1e-16_ohm_m2": 17.9, "lowest_plasma_frequency_eV": 3.03, "highest_plasma_frequency_eV": 4.3, "resistivity_times_mean_free_path_along_best_axis_1e-16_ohm_m2": 15.0, "resistivity_times_mean_free_path_along_worst_axis_1e-16_ohm_m2": 24.9}, "ground_state": {"method": "r²SCAN", "program": "dft", "energy_above_hull_meV_per_atom": 6, "magnetic_order": "none"}, "notes_on_the_results": {"notes": ["The plasma frequency is 4.30 eV at 16° from the normal to the bc plane, 4.11 along b and 3.03 at 16° from c, with a root mean square of 3.85. On their own k-mesh, these sums have 0.44 states per eV and atom at the Fermi level.", "The resistivity times λ is 15.0 × 10⁻¹⁶ Ω m² at 16° from the normal to the bc plane, 16.6 along b and 24.9 at 16° from c, with a harmonic mean of 17.9."]}, "run_times": {"this_property": ["r²SCAN single point with band energies, 5 runs (10 atoms, 240 k-points): from 13 s (bands at 129 k-points) to 31 s (bands at 831 k-points) on 16 vCPUs (AMD EPYC), summing to 97 s.", "BoltzTraP2, band interpolation and Boltzmann transport, 3 runs (10 atoms, 4 bands): from 4 s (129 irreducible k-points) to 6 s (831 irreducible k-points) on 4 vCPUs (AMD EPYC), summing to 14 s.", "Together these used 27 vCPU-minutes."]}}